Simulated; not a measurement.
{"formula": "Bi2O2(SeO3)", "space_group": "Aem2", "property": "infrared spectrum", "method": {"name": "r²SCAN+rVV10, from the harmonic vibrations at Γ and the Born charges, with the response to a field in r²SCAN", "program": "dft", "known_error": "In our tests of r²SCAN on 200 measured infrared and Raman lines of 41 crystals, half of the frequencies were within 1.6% and nine in ten within 7%, soft ones worst, but no intensity was compared with a measurement."}, "notes": ["By symmetry, the optical modes are 22A2, seen in Raman spectra alone; and 24A1 + 25B1 + 22B2, seen in both Raman and infrared spectra.", "The lines are at their harmonic, transverse frequencies. Stability away from Γ wasn't calculated. Only some are described one by one, mostly the strongest. Intensities are areas, averaged over directions and for a mole of the formula as it's written. A relative one has the largest as 100. Brackets give the direction of the field that is absorbed. Only the main shares of the kinetic energy are given. A line with no motion named may still stretch bonds.", "r²SCAN can greatly overstate the polar distortion of a salt of Pb or Bi, and the frequencies and the static permittivity may then be well off.", "The values leave out spin–orbit coupling.", "The remaining notes are on the crystal's structure and ground state.", "Without spin–orbit coupling, a wide gap in r²SCAN+rVV10 of an oxide of Bi is typically within about 10% of the measured edge of absorption.", "With spin–orbit coupling a gap in r²SCAN+rVV10 is usually too narrow, so it needn't be nearer the real one than the gap without."], "caution": "Some of these results are doubtful; see the notes after them.", "values": {"infrared_active_lines": 71, "strongest_line_cm-1": 649, "its_intensity_km_per_mol": 1138, "total_intensity_km_per_mol": 7158, "highest_polar_longitudinal_frequency_cm-1": 820, "lines": [{"frequency_cm-1": 18, "symmetry": "B2 (∥ b)", "relative_intensity": 8, "raman_active": true, "kinetic_energy": "Bi 63%, O 28%"}, {"frequency_cm-1": 195, "symmetry": "B2 (∥ b)", "relative_intensity": 22, "raman_active": true, "kinetic_energy": "O 88%"}, {"frequency_cm-1": 285, "symmetry": "A1 (∥ c)", "relative_intensity": 64, "raman_active": true, "kinetic_energy": "O 88%", "motion": "stretches Bi–O"}, {"frequency_cm-1": 416, "symmetry": "B2 (∥ b)", "relative_intensity": 26, "raman_active": true, "kinetic_energy": "O 96%", "motion": "stretches Bi–O"}, {"frequency_cm-1": 519, "symmetry": "B1 (∥ a)", "relative_intensity": 77, "raman_active": true, "kinetic_energy": "O 94%", "motion": "stretches Bi–O"}, {"frequency_cm-1": 649, "symmetry": "A1 (∥ c)", "relative_intensity": 100, "raman_active": true, "kinetic_energy": "O 83%, Se 16%", "motion": "stretches Se–O antisymmetrically"}, {"frequency_cm-1": 662, "symmetry": "B2 (∥ b)", "relative_intensity": 41, "raman_active": true, "kinetic_energy": "O 83%, Se 17%", "motion": "stretches Se–O antisymmetrically"}, {"frequency_cm-1": 692, "symmetry": "B2 (∥ b)", "relative_intensity": 29, "raman_active": true, "kinetic_energy": "O 80%, Se 19%", "motion": "stretches Se–O antisymmetrically"}, {"frequency_cm-1": 727, "symmetry": "B1 (∥ a)", "relative_intensity": 43, "raman_active": true, "kinetic_energy": "O 83%, Se 17%", "motion": "stretches Se–O antisymmetrically"}, {"frequency_cm-1": 817, "symmetry": "A1 (∥ c)", "relative_intensity": 2, "raman_active": true, "kinetic_energy": "O 90%", "motion": "stretches Se–O symmetrically"}], "all_absorbing_lines_cm-1": [18, 53, 55, 56, 64, 65, 66, 71, 78, 80, 80, 84, 86, 94, 95, 102, 113, 116, 125, 126, 129, 133, 136, 137, 146, 149, 154, 159, 163, 171, 171, 195, 199, 209, 229, 231, 233, 257, 277, 285, 289, 309, 329, 338, 342, 346, 371, 377, 380, 392, 396, 416, 417, 426, 436, 476, 515, 519, 559, 575, 615, 630, 649, 654, 662, 692, 727, 773, 793, 807, 817], "their_relative_intensities": [8, 0, 1, 0, 0, 2, 2, 0, 4, 1, 4, 1, 0, 6, 0, 6, 12, 0, 7, 3, 2, 7, 1, 0, 1, 0, 8, 3, 0, 1, 0, 22, 3, 5, 7, 3, 7, 12, 0, 64, 1, 4, 6, 0, 4, 9, 3, 2, 2, 21, 14, 26, 19, 2, 3, 3, 3, 77, 0, 0, 3, 4, 100, 2, 41, 29, 43, 0, 1, 3, 2]}, "structure": {"cell": {"a": 11.325, "b": 16.244, "c": 5.475}, "sites": [["Bi", "4c", 0.1193, 0.25, 0], ["Bi", "4c", 0.379, 0.25, 0.4682], ["Bi", "8d", 0.1113, 0.0851, 0.4653], ["Se", "8d", 0.3599, 0.0852, 0.9533], ["O", "4a", 0, 0, 0.2499], ["O", "4c", 0.2045, 0.25, 0.3635], ["O", "8d", 0.0109, 0.1625, 0.1958], ["O", "8d", 0.2301, 0.0549, 0.0796], ["O", "8d", 0.3029, 0.1565, 0.7524], ["O", "8d", 0.4221, 0.1452, 0.1732]], "relaxed_in": "r²SCAN+rVV10", "starting_structure": "a measured one from the Crystallography Open Database"}, "ground_state": {"method": "r²SCAN+rVV10", "program": "dft", "energy_above_hull_meV_per_atom": 0, "magnetic_order": "none"}, "notes_on_the_results": {"notes": ["The Born charges, as means over directions and each element's atoms, are 4.39 for Bi, 2.98 for Se and −2.35 for O.", "The polar mode at 18 cm⁻¹ is so soft that a small error in the forces would move it far.", "The lowest vibration at Γ, at 18 cm⁻¹, is too near zero to tell whether the crystal would distort.", "The remaining notes are on the crystal's structure and ground state.", "The ground state's band edges weren't searched for again with spin–orbit coupling, so its gap with that may be too wide."]}, "run_times": {"this_property": ["r²SCAN+rVV10 finite-difference Γ-point phonons with their ground state (32 atoms, 24 k-points): 27 min on 16 vCPUs (AMD EPYC).", "r²SCAN DFPT permittivity and Born charges with their ground state (32 atoms, 24 k-points, 128-point k-mesh for the field's response in a reduced basis): 4.8 min on 16 vCPUs (AMD EPYC).", "Together these used 8.5 vCPU-hours."]}}